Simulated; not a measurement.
{"formula": "Tl5PaS6", "space_group": "C2/m", "property": "Bader charges", "method": {"name": "r²SCAN+rVV10, with Bader's analysis of the density", "program": "our DFT code", "known_error": "In our tests on over 100 crystals, our DFT code's and VASP's mean charges of an element differed by 0.01 e in the median, and by about 0.3 e at most, in perchlorates, where our DFT code's match a calculation with all the electrons."}, "notes": ["Sites are numbered by element in the order of the structure's list, and are given only where an element's atoms differ by 0.05 e or more.", "A Bader charge is not an oxidation state: in a salt it's usually smaller, and in an alloy it also counts how the atoms share the space.", "Our own script averages the atoms' charges, and gives any maximum of the density on a bond between two like atoms of a non-metal or metalloid to those atoms.", "Electrons between the atoms, as in an electride, count as an atom's unless the density has a maximum there.", "The values leave out spin–orbit coupling.", "The remaining notes are on the crystal's structure and ground state.", "Few compounds of Pa have been made, so a missing competing phase is likelier than usual."], "values": {"mean_charges_e": {"Tl": 0.67, "Pa": 2.3, "S": -0.95}, "charges_of_unlike_sites_e": {"Tl1": 0.61, "Tl2": 0.61, "Tl3": 0.77}, "mean_basin_volumes_Å3": {"Tl": 27.3, "Pa": 18.9, "S": 27.3}}, "structure": {"cell": {"a": 7.099, "b": 12.257, "c": 7.663, "beta": 106.75}, "sites": [["Tl", "2a", 0, 0, 0], ["Tl", "4g", 0, 0.3258, 0], ["Tl", "4h", 0, 0.1646, 0.5], ["Pa", "2d", 0, 0.5, 0.5], ["S", "4i", 0.2713, 0, 0.7214], ["S", "8j", 0.2219, 0.3474, 0.707]], "relaxed_in": "r²SCAN+rVV10", "starting_structure": "a calculated one from the Alexandria database"}, "ground_state": {"method": "r²SCAN+rVV10", "program": "our DFT code", "energy_above_hull_meV_per_atom": 19, "magnetic_order": "none"}, "run_times": {"this_property": ["Our DFT code, r²SCAN+rVV10 single point with Bader charges (12 atoms, 294 k-points): 26 s on 16 vCPUs (Intel Xeon)."]}}